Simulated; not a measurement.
{"formula": "La2MgTiO6", "space_group": "P2_1/c", "property": "an insulator's quasiparticle gap, as photoemission measures it", "method": {"name": "G₀W₀, starting from the crystal as relaxed in r²SCAN", "program": "dft", "settings": {"start": "PBE"}, "as_run": ["G₀W₀ from PBE, by the DFT code, on the structure that r²SCAN relaxed in the DFT code, with the screening's full dependence on frequency and without spin–orbit coupling or phonons. G₀W₀'s gap includes the effect of the self-energy's off-diagonal terms."], "by_quantity": ["band gap, least direct gap: G₀W₀ from PBE"], "in_general": "One step of many-body perturbation theory corrects a starting functional's band edges for screened exchange and correlation. Excitons, phonons and spin–orbit coupling, which usually lower absorption edges, are left out. Started from r²SCAN it averaged 0.1 eV above 24 simple solids' measured gaps, and started from HSE06 0.3, scattering by 0.2. Those tests extrapolated the basis, where this calculation takes the DFT code's correction for it, and their errors needn't hold where compact d or f levels form a band edge. None of these tests had the self-energy's off-diagonal terms. The DFT code calculates the quasiparticle levels. Our own scripts extrapolate them in k-points, apply the DFT code's correction for the incomplete basis and the effect of its off-diagonal terms, interpolate the corrections onto the crystal's denser bands, and for heavy atoms may estimate spin–orbit coupling from its effect in r²SCAN.", "caveats": ["One step of GW depends on its start. From PBE it usually leaves gaps too narrow, most with shallow filled d levels, or where it more than doubles PBE's gap."]}, "caution": "Some of these results are doubtful; see the notes after them.", "structure": {"cell": {"a": 5.559, "b": 5.587, "c": 9.624, "beta": 125.19}, "sites": [["La", "4e", 0.2562, 0.032, 0.7495], ["Mg", "2a", 0, 0, 0], ["Ti", "2d", 0.5, 0, 0.5], ["O", "4e", 0.1795, 0.0172, 0.257], ["O", "4e", 0.2635, 0.7087, 0.0404], ["O", "4e", 0.3341, 0.2212, 0.0421]], "relaxed_in": "r²SCAN", "starting_structure": "a measured one from the Crystallography Open Database"}, "values": {"band_gap_by_G₀W₀_from_PBE_in_eV": 5.21, "least_direct_gap_by_G₀W₀_from_PBE_in_eV": 5.21, "excess_of_the_least_direct_gap_over_the_band_gap_by_G₀W₀_from_PBE_in_eV": 0}, "notes_on_the_results": {"notes": ["G₀W₀ from PBE, by the DFT code, on the structure that r²SCAN relaxed in the DFT code, with the screening's full dependence on frequency and without spin–orbit coupling or phonons. G₀W₀'s gap includes the effect of the self-energy's off-diagonal terms.", "Band gap by G₀W₀: 5.21 eV, direct, at Γ. Other k-points, in another valley or along a flat band, lie so near an edge in energy that whether the gap is direct is too close to tell. Taken at face value, the valence band is 0.04 eV lower at a point near k = (0.25, 0, −0.25) than at Γ. Here k is in the reciprocal axes of the conventional cell.", "In PBE, G₀W₀'s two edge states lie 3.26 eV apart. With bare exact exchange in place of PBE's exchange and correlation they would lie 16.6 eV apart, so screening and the bands' mixing together take back 11.4 eV. The quasiparticles' weights Z are 0.75 at the top and 0.75 at the bottom.", "Convergence: 32 k-points, with the screening and the empty bands cut off at 100 eV, give an unconverged 5.42 eV between the two states that form the edges once the basis is corrected, but before the bands mix. Extrapolating the mesh, from 8 and 32 points, changes that by 0.00 eV. The DFT code's own correction for the incomplete basis, taken from two further runs on that finer mesh, one without it and one with it and with the program's own choice of bands and screening cutoff, changes it by −0.10 eV. The self-energy's off-diagonal terms, which let the bands mix, are from one more run on that mesh, with more bands, and change the gap by −0.11 eV. The numerical error is about ±0.26 eV, mostly from the basis. That error's share from the basis isn't measured for this crystal, but is taken as 40% of the correction, and at least 0.25 eV. That of the mixing is taken as 1% of the gap.", "PBE can mix the empty f levels of La with the d levels, which the off-diagonal terms can undo. The weights Z, the gaps between the same states and any remark on the bands' order are for the states before they mix. The compact d and f levels of La and Ti converge very slowly with the basis in GW, so where they form a band edge, the gap rests on the DFT code's correction for that basis, and may be off by a few tenths of an eV. But its accuracy isn't established for Ti, where the error may be larger. Spin–orbit coupling changes r²SCAN's gap by under 0.02 eV.", "The self-energy's off-diagonal terms, which G₀W₀ usually leaves out, are included here."], "on_the_method": {"caveats": ["PBE can mix the empty f levels of La with the d levels, which the off-diagonal terms can undo. The weights Z, the gaps between the same states and any remark on the bands' order are for the states before they mix. The compact d and f levels of La and Ti converge very slowly with the basis in GW, so where they form a band edge, the gap rests on the DFT code's correction for that basis, and may be off by a few tenths of an eV. But its accuracy isn't established for Ti, where the error may be larger.", "The self-energy's off-diagonal terms, which G₀W₀ usually leaves out, are included here.", "The numerical error is about ±0.26 eV, mostly from the basis. That error's share from the basis isn't measured for this crystal, but is taken as 40% of the correction, and at least 0.25 eV. That of the mixing is taken as 1% of the gap."], "uncertainty_of_the_calculation": {"band gap": "0.26 eV"}}}, "run_times": {"this_calculation": ["G₀W₀@PBE quasiparticle energies with their ground state (20 atoms, 8 k-points, 635 bands, 100 eV screening cutoff): 3.0 min on 4 vCPUs (AMD EPYC).", "G₀W₀@PBE quasiparticle energies with their ground state (20 atoms, 32 k-points, 635 bands, 100 eV screening cutoff): 12 min on 16 vCPUs (AMD EPYC).", "G₀W₀@PBE quasiparticle energies without the basis correction, with their ground state (20 atoms, 32 k-points, 635 bands, 100 eV screening cutoff): 2.6 min on 4 vCPUs (Intel Xeon).", "G₀W₀@PBE quasiparticle energies with the basis correction, with their ground state (20 atoms, 32 k-points, 472 bands, 100 eV screening cutoff): 3.0 min on 4 vCPUs (Intel Xeon).", "G₀W₀@PBE quasiparticle energies with the basis correction and off-diagonal terms, with their ground state (20 atoms, 32 k-points, 597 bands, 100 eV screening cutoff): 24 min on 4 vCPUs (Intel Xeon).", "r²SCAN single point with band energies (20 atoms, 36 k-points, bands at 8 k-points): 13 s on 4 vCPUs (AMD EPYC).", "r²SCAN+SOC single point with band energies (20 atoms, 36 k-points, with a search for the band edges over many further k-points): 36 s on 16 vCPUs (AMD EPYC).", "Together these used 5.6 vCPU-hours."]}}